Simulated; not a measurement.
{"formula": "Cs3Ca2I2Cl5", "space_group": "I4/mmm", "property": "spin–orbit splittings at the band edges", "method": {"name": "r²SCAN with spin–orbit coupling", "program": "dft", "known_error": "In our tests on 11 semiconductors with no atom heavier than tellurium, r²SCAN's split-off energies were typically 5% under the measured ones (in Carrier and Wei, arXiv:cond-mat/0403409), while its gaps are usually too narrow, and its spin splittings have had only one test against measurement (Sakano et al., arXiv:1205.3005)."}, "notes": ["The bands, and so the gap, were made self-consistent with spin–orbit coupling, with no atom moved.", "The crystal has an inversion, which with time reversal keeps every level twofold, so no band's spins are split.", "The remaining notes are on the crystal's structure and ground state.", "The gap of a halide in r²SCAN+rVV10 is typically 25 to 35% too narrow, by our tests.", "With spin–orbit coupling a gap in r²SCAN+rVV10 is usually too narrow, so it needn't be nearer the real one than the gap without."], "values": {"r²SCAN_gap_without_the_coupling_eV": 4.98, "r²SCAN_gap_with_the_coupling_eV": 4.67, "valence_top_at": "Γ", "conduction_bottom_at": "Γ", "valence_spin_splitting_meV": 0, "valence_spin_splitting_coefficient_α_eV_Å": 0, "conduction_spin_splitting_meV": 0, "conduction_spin_splitting_coefficient_α_eV_Å": 0}, "structure": {"cell": {"a": 5.405, "c": 29.457}, "sites": [["Cs", "2a", 0, 0, 0], ["Cs", "4e", 0, 0, 0.1733], ["Ca", "4e", 0, 0, 0.4087], ["I", "4e", 0, 0, 0.3031], ["Cl", "2b", 0, 0, 0.5], ["Cl", "8g", 0, 0.5, 0.0887]], "relaxed_in": "r²SCAN+rVV10", "starting_structure": "a calculated one from the Alexandria database"}, "ground_state": {"method": "r²SCAN+rVV10", "program": "dft", "energy_above_hull_meV_per_atom": 0, "magnetic_order": "none"}, "notes_on_the_results": {"notes": ["Without the coupling, neither edge is a threefold level that lies clear of the other bands, so no split-off energy is given."]}, "run_times": {"this_property": ["r²SCAN single point, 2 runs (12 atoms): 9 s (25 k-points) and 12 s (100 k-points) on 4 vCPUs (Intel Xeon).", "r²SCAN single point with band energies, 2 runs (12 atoms, 25 k-points): 8 s (bands at 3 k-points) and 31 s (bands at 29 k-points) on 4 vCPUs (Intel Xeon).", "r²SCAN+SOC single point with band energies (12 atoms, 25 k-points, with a search for the band edges over many further k-points): 17 s on 16 vCPUs (Intel Xeon).", "Together these used 8.5 vCPU-minutes."]}}